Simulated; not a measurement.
{"formula": "FePt3", "space_group": "C2/m", "property": "magnetic ground state among collinear orders", "method": {"name": "r²SCAN", "program": "dft", "known_error": "On metals of V to Ni other than oxides and halides in our tests, it told rightly whether a magnet has a net moment or is an antiferromagnet in 82 of 96, made strong magnets' net moments 14% too large on average, and gave moments to 13 of 22 that have no magnetic order. Its competing phases and elements may have used any of our builds. Put on one zero, their energies agreed within 0.13 meV per atom in nine of ten, but about one magnetic run in fifty ended in another state."}, "notes": ["The moments are spins alone, and a site's is that within a sphere whose radius is about 0.4 of its atom's shortest bond.", "A label such as Pt2 counts that element's sites, in the structure's order.", "The values with spin–orbit coupling rest on a further run, with no atom moved and the spins started along c. All the others leave it out.", "r²SCAN puts the magnetic metals Cr, Fe and Co too low in energy beside many of their compounds, so one that has been made can seem unstable, most of all where that element is among its competing phases.", "Plain r²SCAN's moments in the antiferromagnetic metals that we tested were about right where the measured ones are large, but 1 to 2 μB too high where those are about 2 μB or less. Plain r²SCAN also gives moments, small or large, to many metals that have no magnetic order."], "caution": "Some of these results are doubtful; see the notes after them.", "structure": {"cell": {"a": 9.185, "b": 2.749, "c": 4.747, "beta": 101.19}, "sites": [["Fe", "2a", 0, 0, 0], ["Pt", "2d", 0, 0.5, 0.5], ["Pt", "4i", 0.2572, 0, 0.7563]], "relaxed_in": "r²SCAN", "starting_structure": "a calculated one from the Alexandria database"}, "values": {"magnetic_order": "antiferromagnetic", "kind_of_order_is_decided_in_this_method": false, "net_moment_μB_per_formula_unit": 0.0, "site_moments_μB": {"Fe": [3.41, -3.41], "Pt2": [0.14, -0.14]}, "with_spin_orbit": {"sizes_of_spin_moments_μB": {"Fe": 3.4, "Pt": {"from": 0.0, "to": 0.14}}}, "without_it_on_the_same_k_points": {"sizes_of_spin_moments_μB": {"Fe": 3.42, "Pt": {"from": 0.0, "to": 0.15}}}, "list_of_orders": [{"order": "the ground state's order (spins opposed in none of the Fe–Fe pairs at 2.76 Å, all at 4.76 Å and none at 4.78 Å)", "energy_meV_per_magnetic_atom": -1.1}, {"order": "parallel spins", "energy_meV_per_magnetic_atom": 0}, {"order": "spins opposed in none of the Fe–Fe pairs at 2.76 Å, half at 4.76 Å and none at 4.78 Å", "energy_meV_per_magnetic_atom": 5.0}, {"order": "spins opposed in none of the Fe–Fe pairs at 2.76 Å, half at 4.76 Å and half at 4.78 Å", "energy_meV_per_magnetic_atom": 27}, {"order": "spins opposed in all of the Fe–Fe pairs at 2.76 Å, none at 4.76 Å and half at 4.78 Å", "energy_meV_per_magnetic_atom": 121}]}, "measured": ["Measured on FePt3 (disordered fcc, Fm-3m): saturation moment per atom 1 μB (disordered by cold working, low temperature).", "Measured on Pt3Fe (disordered, Fm-3m): saturation moment per atom 1 μB (disordered by plastic deformation, 24.9 at.% Fe)."], "ground_state": {"method": "r²SCAN", "program": "dft", "energy_above_hull_meV_per_atom": 88}, "notes_on_the_results": {"notes": ["By their coarse meshes of k-points, the list's energies can be several meV off.", "The crystal lies 88 meV per atom above another structure of this formula, a measured one (COD 9013737) in space group Pm-3m.", "The magnetic order is undecided, since the lowest states are too close to rank with confidence. One of them has a net moment of 4.2 μB per formula unit, and the values are for another. Spins are parallel out to 2.75 Å, and opposed in all of the Fe–Fe pairs at 4.75 Å and in none at 4.79 Å. The spins form alternating (001) layers, 4.7 Å apart.", "This is the lowest state found from 13 collinear starts. The list's distances and energies, per Fe, are from rougher runs with fewer k-points, on the structure relaxed from parallel spins. With the two compared states relaxed and with the full k-points, this state lies 3.5 meV per Fe below parallel spins. The list leaves out further states, from +37 up."]}}